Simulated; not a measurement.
{"material": "amorphous Hf₇₀Ta₃₀ oxide", "nominal_atomic_percent": {"Hf": 22.22, "O": 68.25, "Ta": 9.52}, "how_its_cells_were_made": "The learned potential PET-MAD-S 1.6 cooled 6 melts of about 104 atoms (starting temperature 4400 to 4500 K) at 96 to 99 K/ps, with its pressure corrected to DFT's, to 45% of their starting temperature, and then to 300 K in a few ps. VASP, in r²SCAN+rVV10 without spin, then relaxed each glass's atoms and volume at 0 K. Springs kept the hot anions from pairing. So fast a quench leaves more disorder than a real glass has, and the composition may really crystallise or unmix.", "cell": "Number 4 of 6. One cell's values scatter about the glass's.", "atoms_in_the_cell": {"Hf": 23, "O": 71, "Ta": 10}, "structure": {"method": "A learned potential's quench, last relaxed in r²SCAN+rVV10 by our DFT code.", "cubic_cell_side_angstrom": 11.12, "positions_angstrom": {"Hf": [[9.32, 5.93, 6.01], [4.79, 7.3, 3.67], [10.5, 3.96, 8.68], [8.14, 9.31, 8.82], [9.44, 1.54, 7.22], [7.09, 8.77, 5.19], [5.2, 2.97, 9.4], [2.05, 9.25, 10.23], [7.35, 0.33, 0.18], [8.1, 8.33, 2.05], [8.0, 3.44, 5.1], [1.75, 3.22, 0.67], [10.92, 5.93, 0.92], [10.5, 11.02, 0.5], [8.19, 3.49, 10.8], [5.4, 5.44, 6.5], [6.41, 0.43, 6.95], [3.44, 10.15, 4.68], [1.94, 8.48, 2.2], [7.55, 5.31, 2.51], [3.44, 6.0, 0.45], [6.37, 6.05, 9.95], [4.53, 8.31, 7.51]], "O": [[1.58, 5.21, 0.09], [5.33, 9.23, 4.19], [4.65, 3.57, 7.18], [5.33, 2.76, 1.95], [0.71, 9.61, 0.81], [4.55, 4.77, 10.34], [9.92, 8.67, 8.15], [3.29, 6.64, 6.87], [8.71, 10.18, 1.43], [3.4, 9.68, 0.81], [9.71, 5.83, 8.03], [5.56, 7.39, 5.79], [6.62, 2.15, 10.73], [0.6, 7.09, 2.29], [5.23, 0.13, 0.32], [2.21, 0.91, 5.23], [0.14, 4.05, 1.8], [8.31, 11.09, 7.71], [6.53, 3.96, 3.84], [8.48, 7.66, 6.05], [7.35, 10.91, 5.01], [7.3, 5.03, 6.27], [3.19, 2.37, 10.1], [9.64, 3.62, 6.51], [1.49, 10.21, 3.55], [2.85, 1.36, 7.64], [1.42, 8.23, 8.62], [4.82, 0.94, 5.78], [7.21, 5.15, 0.46], [9.08, 2.57, 9.04], [3.56, 7.21, 2.07], [3.98, 9.18, 9.36], [6.86, 4.19, 9.2], [8.73, 2.0, 3.74], [6.3, 8.81, 1.36], [4.37, 5.47, 4.62], [8.96, 5.04, 4.19], [1.03, 5.47, 8.33], [9.11, 10.58, 10.17], [0.24, 6.31, 5.83], [3.74, 2.94, 4.3], [2.18, 7.59, 0.08], [0.29, 1.71, 0.94], [8.59, 9.28, 3.74], [6.86, 0.51, 2.24], [9.87, 4.64, 10.48], [2.11, 3.82, 6.24], [6.59, 9.98, 10.03], [0.32, 2.38, 3.72], [4.97, 7.29, 10.85], [3.17, 4.38, 1.83], [0.84, 3.14, 9.91], [4.25, 0.22, 3.31], [5.47, 5.68, 2.27], [9.03, 6.62, 1.72], [1.08, 0.03, 9.88], [8.71, 3.76, 1.79], [7.56, 2.03, 6.43], [7.03, 7.25, 3.49], [3.55, 9.64, 6.57], [2.96, 8.29, 4.09], [2.78, 1.68, 1.51], [0.23, 2.05, 7.84], [7.65, 7.55, 9.64], [8.98, 1.6, 0.69], [10.27, 0.35, 2.74], [5.58, 1.26, 8.46], [10.61, 7.31, 10.55], [6.4, 9.4, 7.24], [5.46, 6.49, 8.18], [10.39, 0.47, 5.64]], "Ta": [[5.07, 9.22, 11.08], [10.14, 2.52, 2.24], [0.56, 0.62, 4.33], [8.28, 0.11, 3.36], [3.54, 2.28, 6.09], [1.77, 5.59, 6.62], [1.69, 1.62, 9.05], [10.91, 7.27, 8.77], [4.49, 1.1, 1.78], [4.6, 4.12, 3.1]]}}, "density": {"method": "The volume that VASP's r²SCAN+rVV10 gave after the learned potential's quench.", "known_error": "It was 4% from the measured density (root mean square) in 45 oxide glasses and dense films.", "g_per_cm3": 8.52}, "thermal_conductivity": {"method": "Calculated by the harmonic theory of Allen and Feldman, in r²SCAN+rVV10 without spin, by our plane-wave PAW DFT code. That relaxed the cell's atoms again at its volume, to 0.003 eV/Å, and found its force constants by perturbation theory, at 500 eV and Γ. They were interpolated to 4×4×4 wavevectors, with the long-ranged forces of the Born charges. A mode's diffusivity sums its couplings to the others by the heat flux, and we gave that sum's delta function a Gaussian's standard deviation of 1.1 meV, which is four spacings of the lower half of the modes. The modes have Bose–Einstein statistics, and the structure is frozen at every temperature. Anharmonicity, the long free paths of sound waves, any electrons' heat and a film's interfaces are left out.", "known_error": "It usually reads low, and it failed its check on films. For about 55 bulk oxide glasses at room temperature, it gave a median 0.8 of the measured value, and 0.65 to 1.1 for eight in ten. About a quarter of those were measured as diffusivities, which we multiplied by our own heat capacities. For 19 oxide and nitride films the median was 0.8 too, but that range was 0.5 to 1.6, and it predicted the changes between one laboratory's films no better than assuming none. In–Zn and In–Ga–Zn oxides read 0.45 to 0.75, and no oxide of Hf or Zr could be checked. Other temperatures are nearly unchecked, and the cold values can be much lower still, as Si₃N₄'s was at 100 K.", "at_300_k_w_per_m_k": 0.752, "along_x_y_and_z_at_300_k_w_per_m_k": [0.75, 0.803, 0.702], "by_temperature_w_per_m_k": {"100 K": 0.38, "150 K": 0.515, "200 K": 0.619, "250 K": 0.695, "300 K": 0.752, "400 K": 0.824, "500 K": 0.865, "600 K": 0.891}}, "dielectric_response": {"method": "Perturbation theory in r²SCAN+rVV10 by our DFT code, on a shifted 2×2×2 mesh, with the ions' part from the harmonic modes at Γ. One soft mode can dominate that part in a cell.", "known_error": "These weren't themselves checked against measurements. In 356 oxide cells both constants were a median 2% above those of a method in VASP, whose static constant erred by about 25% against measured oxides. That one was 1.6 to 1.8 times too high for five of nine films with much La or Zr, and only 0.4 to 0.6 of the four highest measured constants, those of Nb₂O₅, SrTa₂O₆, LaLuO₃ and a bismuth borate.", "electronic_dielectric_constant": 4.21, "static_dielectric_constant": 18.1, "mean_born_charges_e": {"Hf": 5.11, "O": -2.45, "Ta": 5.67}}, "run_times": ["r²SCAN+rVV10 relaxation, perturbation theory with a field and Allen–Feldman sums in our DFT code (104 atoms): 935 s on 16 vCPUs (AMD EPYC)."]}